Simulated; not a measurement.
{"formula": "WN2", "space_group": "Fd-3m", "property": "effective masses", "method": {"name": "r²SCAN without spin–orbit coupling or phonons, as the bare bands' conductivity masses, averaged over each edge's carriers at 300 K", "program": "The DFT code and BoltzTraP2 26.3.1", "known_error": "In our tests against HSE06 with spin–orbit coupling, r²SCAN's mean masses were 8% off for the electrons of 12 semiconductors and 13% off for the holes of nine, which were mostly too light."}, "notes": ["The distance to the next band is the least at one k-point, among the states within 0.1 eV of the edge.", "Spin–orbit coupling on its heavy atoms can change the masses markedly."], "caution": "The crystal's structure or ground state is in some doubt; see the notes after the results.", "values": {"electron_mass_mₑ": 0.21, "electron_density_of_states_mass_mₑ": 0.37, "effective_density_of_conduction_states_at_300_K_per_cm3": 5.6e+18, "conduction_bottom_at": "Γ", "distance_to_the_next_conduction_band_eV": 0.0, "hole_mass_mₑ": 0.44, "hole_density_of_states_mass_mₑ": 4.1, "effective_density_of_valence_states_at_300_K_per_cm3": 2.1e+20, "valence_top_at": "L", "distance_to_the_next_valence_band_eV": 0.0}, "structure": {"origin_choice": 2, "cell": {"a": 8.504}, "sites": [["W", "8a", 0.125, 0.125, 0.125], ["N", "16c", 0, 0, 0]], "relaxed_in": "r²SCAN", "starting_structure": "a calculated one from the Materials Project"}, "ground_state": {"method": "r²SCAN", "program": "dft", "energy_above_hull_meV_per_atom": 166, "magnetic_order": "none"}, "notes_on_the_results": {"notes": ["Two bands meet at the conduction bottom.", "The valence band comes within 0.02 eV of its top at Γ too.", "The remaining notes are on the crystal's structure and ground state.", "The crystal's relaxation moved far from the starting structure.", "The crystal's relaxation began in space group I-42d with 6 atoms in the primitive cell, and ended within 0.03 Å of the higher symmetry of space group Fd-3m.", "Another structure of this formula, one from the Materials Project in space group P6_3/mmc, lies 59 meV per atom below the crystal.", "At its size, the gap in r²SCAN is typically 20 to 40% too narrow, by our tests, and can be under half the real one."]}, "run_times": {"this_property": ["r²SCAN single point with band energies, 4 runs (6 atoms, 5×5×5 k-mesh): from 4 s (bands at 1 k-point) to 28 s (bands at 204 k-points) on 4 vCPUs, summing to 59 s.", "r²SCAN single point with band energies, 3 runs (6 atoms, 5×5×5 k-mesh): from 5 s to 20 s (both of those: bands at 320 k-points) on 16 vCPUs, summing to 33 s.", "BoltzTraP2, band interpolation and Boltzmann transport (6 atoms, 5 bands, 721 irreducible k-points): 33 s on 4 vCPUs (AMD EPYC).", "Together these used 15 vCPU-minutes."]}}